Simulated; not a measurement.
{"formula": "Cd2PaVO6", "space_group": "R3", "property": "refractive index and optical absorption", "method": {"name": "r²SCAN by independent particles, moved to HSE06's gap, without excitons, local fields, phonons or spin–orbit coupling", "program": "dft", "known_error": "We have no test on magnets, and in our tests on 54 other crystals with direct gaps over 1.2 eV, it missed the refractive index measured below the gap by 3% on average."}, "notes": ["Spin–orbit coupling, which is left out, may change the gap and this spectrum.", "HSE06 can hold up moments and open a false gap in a compound that is really a metal, as many with one d electron or a mixed valence are.", "The onsets share the error of HSE06's gap. In our tests on seven magnetic oxides of Ti or V, HSE06's gap was 0.9 to 2.2 eV wider than the measured one.", "Coordinates of k are in the reciprocal axes of the conventional cell.", "The remaining notes are on the crystal's structure and ground state.", "Few compounds of Pa have been made, so a missing competing phase is likelier than usual.", "r²SCAN can choose the wrong magnetic order, or give one to a crystal that really has none."], "caution": "Some of these results are doubtful; see the notes after them.", "structure": {"cell": {"a": 5.569, "c": 14.494}, "sites": [["Cd", "3a", 0, 0, 0], ["Cd", "3a", 0, 0, 0.4937], ["Pa", "3a", 0, 0, 0.2238], ["V", "3a", 0, 0, 0.7221], ["O", "9b", 0.0552, 0.3313, 0.796], ["O", "9b", 0.0673, 0.7085, 0.3027]], "relaxed_in": "r²SCAN", "starting_structure": "a calculated one from the Alexandria database"}, "values": {"refractive_index_at_long_wavelengths": 2.14, "electronic_permittivity": 4.6, "refractive_index_at_589_nm": 2.23, "refractive_index_at_589_nm_by_polarisation": {"across c": 2.24, "along c": 2.21}, "birefringence_at_long_wavelengths": 0.035, "birefringence_at_589_nm": 0.037, "abbe_number": null, "onset_of_direct_absorption_at_1_per_μm_eV": 2.7, "onset_above_band_gap_eV": 0.57, "onset_of_direct_absorption_at_10_per_μm_eV": 2.8, "direct_absorption_at_589_nm_per_μm": 0, "efficiency_of_an_ideal_solar_cell_0.5_μm_thick_by_direct_absorption_percent": 6.4}, "ground_state": {"method": "r²SCAN", "program": "dft", "energy_above_hull_meV_per_atom": 96, "magnetic_order": "ferromagnetic", "kind_of_order_is_decided_in_this_method": false}, "notes_on_the_results": {"notes": ["Every transition is moved up by 1.80 eV, which makes the least direct gap 2.68 eV, as in HSE06. The band gap in HSE06 is 2.13 eV, and without phonons nothing is absorbed between the two.", "The transition across r²SCAN's least direct gap, at the zone-boundary point k = (0, 0, 1.5), is forbidden or nearly so: its Kane energy 2|p|²/m is under 0.01 eV. No transition at that point up to 3.0 eV higher has a mean Kane energy of 1 eV.", "The polarisations' onsets lie close together: their spread, from where one reaches 1 per μm to where all do, is 0.04 eV.", "Up to 10 eV, the mean ε₂, smoothed by 0.1 eV, has peaks of 1.2 at 2.9 eV, 1.2 at 4.0 eV and 5.3 at 8.2 eV.", "The mean index rises by 0.1199 from 656 to 486 nm, for an Abbe number of 10.3, which doesn't count, since the crystal absorbs at or near those wavelengths.", "Sunlight (AM1.5G) offers 11.9 mA/cm² above the band gap of 2.13 eV, of which a film 500 nm thick on a mirror, with no reflection at its front, absorbs 3.9 by direct transitions. With only the radiative loss of a perfect absorber with that gap, a film's efficiency would be 6.4%. With so indirect a gap a real film also absorbs with a phonon's help, as silicon does, and could be far more efficient. That is as uncertain as the absorption near the edge.", "The shift exceeds the gap that it corrects, so the strength of the absorption near the edge is uncertain. Where that absorption is strong, the index is uncertain too, even at long wavelengths. In a magnet one shift for all transitions is crude, and those within an ion's own shell, which colour many such crystals, are missing. With Pa, spin–orbit coupling could lower the edge by anything from almost nothing to about 1.2 eV, and no value from this spectrum is corrected for that. If p, d or f levels of Pa form a band edge, spin–orbit coupling mixes them, which can brighten a weak or forbidden transition, though not one that parity forbids. r²SCAN misplaces the f levels of Pa, so the transitions from or to them are unreliable.", "The remaining notes are on the crystal's structure and ground state.", "The magnetic order is undecided, since the lowest states are too close to rank with confidence.", "The gap depends on the order: in r²SCAN and on the same k-points, another state, with opposed spins and no net moment, has a gap that is 0.20 eV wider.", "Without a U, the gap in r²SCAN of a compound with moments on an open d shell can be several times too narrow."]}, "run_times": {"this_property": ["HSE06 single point (10 atoms, 4×4×4 k-mesh, spin-polarised): 66 s on 16 vCPUs (Intel Xeon).", "r²SCAN single point with independent-particle optics, 2 runs (10 atoms, 392 k-points, spin-polarised): 43 s (1 k-point for the optics, 31 empty bands) and 6.3 min (47 empty bands, k·p interpolation between the k-points) on 16 vCPUs (Intel Xeon).", "Together these used 2.2 vCPU-hours."]}}